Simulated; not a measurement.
{"formula": "Ca2Ga2SiO6(OH)2", "space_group": "I-42m", "property": "orbital make-up of the electronic states", "method": {"name": "r²SCAN, with Löwdin's projections of the states", "program": "our DFT code", "known_error": "In our tests on 61 crystals, our DFT code and VASP agreed within 0.05 eV on a centre and 1 point on a share nine times in ten, but another choice of orbitals often changes a share by 10 to 60% of itself, and typically moves a centre by 0.1 eV, or by 0.3 for an early metal's d and 0.7 for a metal's p."}, "notes": ["Our DFT code projects the states on free atoms' orbitals, made orthogonal by Löwdin's method, and our own script averages over energy, so counts and shares are approximate.", "A shell's centre is the mean energy of the middle 80% of its filled states, over all its element's atoms, and its marks are the means around their 10% and 90% points. Its count includes its share of the bonds, so a formally empty shell has one too.", "What a shell has below the lowest energy that is counted, as in the 2s bands of N, O and F, is left out, so its count can be short.", "Energies are from the valence-band top, and states are counted down to −12 eV, or −17 for Ga 4s. A shell may have gaps between its marks, so its centre is a mean and needn't be a level. Weight in a distant band can pull a mark far out, and the centre too.", "The shares of the highest filled and the lowest empty state are means over any states that are degenerate with them. Those within 0.3 eV can differ, since a flatter band nearby can outweigh that state.", "The empty d shell of Ca is projected on for the shares, and not for the counts.", "The d shell of Ca is wide enough to take in part of the neighbours' states, so its weight in the filled states can be too high.", "The remaining notes are on the crystal's structure and ground state.", "The gap in r²SCAN is typically 20 to 30% too narrow, by our tests."], "caution": "Some of these results are doubtful; see the notes after them.", "values": {"filled_shells": {"Ga 4s": {"electrons_per_atom": 0.5, "centre_eV": -5.71, "lower_mark_eV": -7.3, "upper_mark_eV": -3.3}, "Ga 4p": {"electrons_per_atom": 0.8, "centre_eV": -3.3, "lower_mark_eV": -5.2, "upper_mark_eV": -1.5}, "H 1s": {"electrons_per_atom": 0.3, "centre_eV": -4.25, "lower_mark_eV": -4.9, "upper_mark_eV": -3.7}, "Si 3p": {"electrons_per_atom": 0.9, "centre_eV": -4.07, "lower_mark_eV": -5.7, "upper_mark_eV": -2.1}, "O 2p": {"electrons_per_atom": 5.1, "centre_eV": -2.07, "lower_mark_eV": -5.0, "upper_mark_eV": -0.3}}, "shares_within_0.3_eV_of_the_valence_band_top_percent": {"O 2p": 93, "Ca 3d": 4, "the rest": 2}, "shares_within_0.3_eV_of_the_conduction_band_bottom_percent": {"Ga 4s": 27, "O 2p": 10, "H 1s": 2, "Ga 4p": 1, "Ca 3d": 1, "the rest": 59}, "shares_of_the_highest_filled_state_percent": {"O 2p": 95, "Ca 3d": 3, "the rest": 2}, "shares_of_the_lowest_empty_state_percent": {"Ga 4s": 27, "O 2p": 7, "H 1s": 2, "Ca 3d": 1, "the rest": 63}}, "structure": {"cell": {"a": 8.935, "c": 8.91}, "sites": [["Ca", "8i", 0.1399, 0.1399, 0.3576], ["Ga", "8f", 0.2559, 0, 0], ["H", "8i", 0.1845, 0.1845, 0.6591], ["Si", "4d", 0, 0.5, 0.25], ["O", "8i", 0.1145, 0.1145, 0.6172], ["O", "8i", 0.1497, 0.1497, 0.0896], ["O", "16j", 0.0867, 0.3763, 0.8536]], "relaxed_in": "r²SCAN", "starting_structure": "a calculated one from the Materials Project"}, "ground_state": {"method": "r²SCAN", "program": "our DFT code", "energy_above_hull_meV_per_atom": 0, "magnetic_order": "none"}, "notes_on_the_results": {"notes": ["The rest of the states lies in shells that aren't named, such as most elements' outer s, or in no orbital, as between the atoms. At the conduction-band bottom it is so large that the named shells are a poor description. Most metals' empty p shells aren't projected on, so their neighbours' counts and shares take in part of that weight.", "The remaining notes are on the crystal's structure and ground state.", "The crystal's relaxation began in space group I-4 with 30 atoms in the primitive cell, and ended within 0.03 Å of the higher symmetry of space group I-42m."]}, "run_times": {"this_property": ["Our DFT code, r²SCAN single point with density of states, 2 runs (30 atoms, 4×4×4 k-mesh, 9×9×9 k-mesh for the density of states): 63 to 74 s each on 16 vCPUs (AMD EPYC).", "Of these, the runs added for the analysis of the shells (methods run: r²SCAN) used 17 vCPU-minutes.", "Of these, the runs added for the analysis of the band edges (methods run: r²SCAN) used 20 vCPU-minutes.", "A calculation may also rest on runs that weren't added for it."]}}